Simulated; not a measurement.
{"material": "amorphous SiO₂/largely crystalline HfO₂ with an oxide layer of 75% Dy and 25% Ta", "family": "dipole layers between amorphous silica and largely crystalline hafnia", "design": {"dopant": "Dy", "codopant": "Ta", "share": 25}, "added_cations_1e14_per_cm2": {"Dy": 5.44, "Ta": 1.81}, "method": "Learned potentials made this structure. NEP89 quenched the two films, and PET-MAD relaxed them, and then, with every mass set to 25 u, melted the middle of the stack at 5000 K, held it at 3200 K for 4.5 ps, cooled it to 1400 K in 9 ps and then to 100 K, and relaxed it. r²SCAN in our DFT code at 500 eV (PAW, Γ point, dipole correction) then relaxed it for up to 12 steps, towards 0.12 eV/Å. Atoms tagged 0 stayed where the potentials put them, and those tagged 2 moved as one body. The undoped stacks' and crystalline oxides' values were calculated beforehand in our DFT code, with the same PAW files. A threshold shift is the vacuum step of a blank, which is the same stack with a layer of HfO₂, less this stack's. The learned potential is poor for open 4f shells, so it melted Y in place of Dy, and only the DFT relaxation tells the two apart. There Dy is trivalent, with its 4f electrons held in the core, so their levels are left out of the gap.", "check_against_measurements": "This method missed its check: for six elements, differences between mean shifts were 0.32 V off, where 0.25 was allowed and predicting no change gives 0.44. That supports a large change's direction, and not its size. The other quantities are unchecked. Measured with Dy alone, in other stacks: about −0.25 V from a 1 nm cap, of which an unknown share reached the interface (Van Elshocht et al., Journal of Vacuum Science and Technology B 27, 209, 2009).", "limits": "There is no silicon channel, gate metal or fixed charge, and the layer was put at the interface by hand. The potentials have no explicit long-range electrostatics. PET-MAD's energies favour large dipoles more than r²SCAN's do, so it probably exaggerates differences between layers. The slab's free faces can set its gap. The melt's height is fixed by an assumed volume for each oxide, which the added thickness mostly repeats.", "note": "This is one small glass. Its step scatters from glass to glass by 0.6 to 1.2 V, depending on the layer, so only the mean of many is a prediction. A state's shares are as our DFT code divides it among the atoms, and another division would give other shares.", "caution": "Some of these results are doubtful; see the notes after them.", "zero_of_the_shifts": "The blank only adds HfO₂ to HfO₂, which should shift nothing, yet its vacuum step lies 0.26 ± 0.05 V from that of the stack with no layer, for an unknown cause. So the zero of these shifts is unsure by about that much, and those from the blank were mostly more negative than the measured ones.", "threshold_shift_of_all_cells_V": {"mean": -0.302, "standard_error": 0.072, "cells": 127, "mean_from_the_stack_with_no_layer": -0.039}, "r2SCAN": {"vacuum_step_hafnia_less_silica_eV": -0.862, "slab_gap_eV": 3.819, "highest_filled_state_shares": {"O": 0.95, "Si": 0.0, "Hf": 0.05, "Ta": 0.0, "Dy": 0.0}, "lowest_empty_state_shares": {"O": 0.36, "Si": 0.02, "Hf": 0.03, "Ta": 0.58, "Dy": 0.02}, "threshold_shift_V": -0.731, "largest_force_left_eV_per_angstrom": 0.244, "dopants": {"Dy": {"effective_coordination_number": 4.87, "oxygen_bond_angstrom": 2.225, "share_of_its_oxygens_on_Si": 0.61, "share_of_its_oxygens_on_Hf": 0.26}, "Ta": {"effective_coordination_number": 4.35, "oxygen_bond_angstrom": 1.886, "share_of_its_oxygens_on_Si": 0.44, "share_of_its_oxygens_on_Hf": 0.44}}, "Si_O_Si_bridges": 39, "oxygens_on_one_Si": 17, "O_O_bonds": 0}, "structure_from_the_learned_potentials": {"cell_angstrom": [10.5, 10.5, 29.0], "elements": "O O O Si O O Si O O Si Si Si O O Si Si O Si O Si O Si Si Si O O Si O Si O O O Si Si O O Si O O Si O O Si O O O O O O O O O O Si O Si Si O O Si O O O O O O O O Si O O O O O O O Hf Hf Hf Hf Hf Hf O Hf O Hf O O O O Hf O Hf O O O Hf O O Hf O O O O O O Hf Hf O O O O Hf Hf O O O O O O O O O O Hf O O O O O Hf Hf Hf Hf O Hf O Hf O O O O O Hf O O O Ta Dy O Dy Dy O O Dy O O Ta O O Dy O O Dy O O", "tags": "1001000010000011101111011111001000101000010000101111001100011000011101012112222121111112122211222211221111112121212121112122212122112222121212211111111111111111111111", "positions_angstrom": [[2.968, 2.145, 12.028], [1.394, 6.51, 7.281], [8.62, 4.161, 5.024], [0.542, 6.694, 10.732], [8.257, 10.079, 8.564], [5.277, 7.773, 5.496], [3.845, 8.242, 6.064], [9.301, 0.424, 6.462], [3.943, 7.546, 11.872], [4.896, 7.31, 8.774], [1.675, 0.043, 8.65], [8.517, 4.153, 8.152], [9.757, 8.275, 7.195], [2.667, 0.768, 7.612], [8.446, 9.818, 10.125], [8.841, 1.531, 12.234], [5.91, 4.254, 11.395], [6.628, 7.547, 6.35], [4.399, 6.052, 9.632], [3.358, 1.05, 10.894], [6.507, 2.551, 9.425], [7.792, 7.138, 16.176], [4.367, 3.67, 6.067], [4.9, 8.83, 11.488], [8.925, 0.622, 10.851], [0.194, 5.207, 11.142], [9.18, 4.801, 15.114], [0.402, 7.757, 11.996], [2.022, 5.938, 5.899], [6.277, 7.185, 7.916], [5.241, 8.496, 9.896], [3.202, 4.806, 5.932], [3.911, 0.792, 6.602], [8.727, 9.536, 7.113], [7.914, 2.761, 11.731], [3.847, 7.892, 7.668], [0.9, 8.159, 13.486], [3.892, 2.138, 5.644], [4.679, 3.568, 7.656], [0.535, 7.675, 8.002], [0.061, 2.708, 6.193], [10.298, 1.99, 12.624], [7.195, 4.681, 5.694], [7.486, 8.92, 6.282], [1.434, 8.998, 8.246], [0.747, 5.16, 5.182], [7.221, 8.474, 15.491], [3.81, 9.864, 5.821], [10.288, 7.242, 9.39], [8.187, 0.633, 13.464], [8.249, 8.597, 11.039], [4.067, 1.966, 9.746], [7.202, 4.192, 7.232], [10.064, 4.243, 5.844], [8.638, 7.127, 17.571], [3.406, 6.338, 10.918], [5.148, 2.332, 8.584], [7.341, 6.294, 5.633], [0.371, 0.977, 8.448], [7.096, 3.581, 10.572], [2.11, 0.259, 10.183], [2.702, 7.331, 5.309], [9.688, 4.899, 7.295], [8.979, 2.593, 8.268], [5.714, 4.137, 5.216], [2.07, 6.868, 10.207], [3.065, 5.023, 11.771], [8.085, 4.56, 9.668], [9.943, 1.676, 7.317], [1.533, 6.758, 14.215], [5.21, 1.019, 7.598], [4.273, 10.353, 11.497], [9.956, 0.898, 23.976], [8.236, 3.565, 15.305], [9.917, 1.912, 20.055], [1.206, 3.291, 21.96], [2.959, 4.708, 22.441], [1.206, 2.045, 23.548], [8.212, 7.29, 23.551], [10.038, 5.64, 18.516], [6.458, 4.709, 22.441], [8.237, 3.091, 19.821], [4.67, 1.54, 18.376], [8.248, 8.407, 19.844], [1.082, 9.545, 18.2], [2.94, 0.472, 18.514], [6.556, 7.18, 19.789], [8.218, 8.539, 21.969], [9.99, 0.537, 16.443], [1.208, 5.818, 22.161], [9.959, 9.954, 22.454], [1.21, 8.54, 21.968], [1.209, 2.969, 19.88], [9.857, 7.147, 19.925], [9.962, 8.586, 23.93], [2.958, 8.588, 23.924], [8.207, 2.043, 23.546], [2.956, 3.341, 23.916], [8.209, 9.756, 18.405], [6.359, 5.552, 18.655], [9.957, 3.339, 23.921], [4.707, 0.57, 22.157], [9.997, 9.682, 20.286], [3.034, 0.031, 16.48], [4.94, 9.49, 18.14], [4.558, 6.805, 18.116], [4.72, 8.305, 19.765], [2.875, 5.65, 18.717], [4.709, 5.822, 22.153], [9.944, 4.455, 20.272], [6.455, 3.34, 23.912], [2.989, 4.418, 20.328], [2.956, 9.956, 22.45], [6.5, 0.517, 18.537], [2.962, 6.146, 23.969], [6.522, 1.939, 20.035], [8.21, 0.566, 22.162], [8.164, 4.607, 18.403], [4.719, 4.349, 18.333], [2.948, 1.9, 20.133], [2.957, 0.9, 23.972], [1.217, 4.36, 18.444], [1.205, 0.568, 22.163], [4.705, 3.296, 21.958], [6.457, 9.957, 22.45], [6.408, 9.679, 20.292], [6.459, 6.146, 23.968], [3.001, 9.663, 20.138], [8.213, 3.291, 21.96], [8.21, 5.819, 22.157], [9.946, 0.501, 18.536], [4.688, 2.958, 19.867], [4.706, 2.046, 23.542], [4.71, 7.292, 23.548], [9.958, 6.144, 23.974], [9.959, 4.706, 22.446], [6.427, 4.425, 20.333], [1.209, 7.291, 23.552], [4.325, 7.668, 15.25], [6.46, 8.588, 23.921], [1.232, 6.858, 18.278], [4.708, 8.544, 21.965], [6.455, 0.899, 23.97], [1.178, 8.277, 19.791], [2.328, 3.898, 14.19], [1.957, 9.284, 13.875], [4.92, 4.924, 14.601], [1.444, 5.177, 15.135], [4.944, 9.672, 15.892], [10.079, 8.581, 14.353], [1.079, 3.62, 12.251], [4.417, 3.766, 12.785], [2.976, 7.166, 20.089], [6.422, 0.622, 16.443], [1.084, 9.764, 15.844], [8.463, 6.256, 14.954], [10.349, 4.618, 13.986], [4.638, 6.075, 15.972], [2.83, 5.46, 16.503], [8.241, 1.798, 18.126], [8.032, 8.857, 13.337], [10.321, 5.067, 16.35], [6.508, 6.134, 16.599], [8.228, 1.476, 15.683], [1.246, 1.583, 18.327], [6.032, 8.899, 12.623]]}, "structure_after_r2SCAN": {"cell_angstrom": [10.5, 10.5, 29.0], "elements": "O O O Si O O Si O O Si Si Si O O Si Si O Si O Si O Si Si Si O O Si O Si O O O Si Si O O Si O O Si O O Si O O O O O O O O O O Si O Si Si O O Si O O O O O O O O Si O O O O O O O Hf Hf Hf Hf Hf Hf O Hf O Hf O O O O Hf O Hf O O O Hf O O Hf O O O O O O Hf Hf O O O O Hf Hf O O O O O O O O O O Hf O O O O O Hf Hf Hf Hf O Hf O Hf O O O O O Hf O O O Ta Dy O Dy Dy O O Dy O O Ta O O Dy O O Dy O O", "tags": "1001000010000011101111011111001000101000010000101111001100011000011101012112222121111112122211222211221111112121212121112122212122112222121212211111111111111111111111", "positions_angstrom": [[2.949, 1.994, 12.039], [1.394, 6.51, 7.281], [8.62, 4.161, 5.024], [0.479, 6.529, 10.651], [8.257, 10.079, 8.564], [5.277, 7.773, 5.496], [3.845, 8.242, 6.064], [9.301, 0.424, 6.462], [4.053, 7.409, 11.871], [4.896, 7.31, 8.774], [1.675, 0.043, 8.65], [8.517, 4.153, 8.152], [9.757, 8.275, 7.195], [2.667, 0.768, 7.612], [8.525, 9.636, 10.064], [9.088, 1.256, 12.07], [6.18, 3.999, 11.535], [6.628, 7.547, 6.35], [4.346, 6.032, 9.571], [3.382, 0.966, 10.878], [6.535, 2.516, 9.362], [7.82, 7.128, 15.8], [4.367, 3.67, 6.067], [4.92, 8.759, 11.514], [9.41, 0.178, 10.842], [0.286, 4.972, 10.794], [9.118, 4.85, 14.593], [0.019, 7.464, 11.942], [2.022, 5.938, 5.899], [6.277, 7.185, 7.916], [5.23, 8.466, 9.909], [3.202, 4.806, 5.932], [3.911, 0.792, 6.602], [8.727, 9.536, 7.113], [8.291, 2.463, 11.349], [3.847, 7.892, 7.668], [0.838, 8.028, 13.254], [3.892, 2.138, 5.644], [4.679, 3.568, 7.656], [0.535, 7.675, 8.002], [0.061, 2.708, 6.193], [10.441, 1.761, 12.716], [7.195, 4.681, 5.694], [7.486, 8.92, 6.282], [1.434, 8.998, 8.246], [0.747, 5.16, 5.182], [7.227, 8.476, 15.2], [3.81, 9.864, 5.821], [10.267, 7.203, 9.349], [8.21, 0.43, 13.171], [7.942, 8.473, 10.88], [4.099, 1.958, 9.785], [7.202, 4.192, 7.232], [10.064, 4.243, 5.844], [8.638, 7.118, 17.202], [3.404, 6.278, 10.902], [5.148, 2.332, 8.584], [7.341, 6.294, 5.633], [0.371, 0.977, 8.448], [7.258, 3.423, 10.526], [2.129, 0.217, 10.169], [2.702, 7.331, 5.309], [9.688, 4.899, 7.295], [8.979, 2.593, 8.268], [5.714, 4.137, 5.216], [2.032, 6.927, 10.365], [3.113, 4.879, 11.626], [8.104, 4.552, 9.665], [9.943, 1.676, 7.317], [1.553, 6.686, 13.945], [5.21, 1.019, 7.598], [4.305, 10.286, 11.472], [10.015, 0.826, 23.384], [8.103, 3.669, 14.712], [9.984, 1.856, 19.422], [1.266, 3.219, 21.368], [3.019, 4.637, 21.849], [1.266, 1.974, 22.955], [8.272, 7.219, 22.959], [10.073, 5.604, 18.064], [6.518, 4.638, 21.848], [8.276, 3.001, 19.244], [4.736, 1.55, 17.752], [8.316, 8.365, 19.238], [1.159, 9.544, 17.519], [3.042, 0.426, 17.866], [6.613, 7.146, 19.278], [8.277, 8.468, 21.376], [10.0, 0.666, 15.873], [1.268, 5.747, 21.568], [10.019, 9.883, 21.862], [1.27, 8.468, 21.375], [1.282, 2.898, 19.27], [9.929, 7.113, 19.437], [10.022, 8.515, 23.338], [3.017, 8.517, 23.332], [8.267, 1.972, 22.954], [3.016, 3.269, 23.324], [8.273, 9.741, 17.813], [6.436, 5.516, 18.178], [10.016, 3.268, 23.329], [4.767, 0.498, 21.565], [10.078, 9.639, 19.668], [3.2, 0.082, 15.811], [4.958, 9.466, 17.543], [4.631, 6.78, 17.631], [4.775, 8.293, 19.182], [2.911, 5.639, 18.222], [4.769, 5.751, 21.56], [10.02, 4.373, 19.717], [6.515, 3.268, 23.319], [3.037, 4.336, 19.744], [3.016, 9.885, 21.858], [6.522, 0.456, 17.926], [3.022, 6.074, 23.377], [6.56, 1.862, 19.453], [8.27, 0.495, 21.569], [8.22, 4.563, 17.898], [4.789, 4.352, 17.76], [3.017, 1.827, 19.518], [3.017, 0.828, 23.38], [1.263, 4.326, 17.848], [1.265, 0.496, 21.57], [4.765, 3.225, 21.365], [6.517, 9.886, 21.857], [6.462, 9.631, 19.688], [6.519, 6.075, 23.376], [3.046, 9.627, 19.522], [8.273, 3.219, 21.367], [8.27, 5.748, 21.565], [10.017, 0.46, 17.906], [4.744, 2.906, 19.267], [4.766, 1.974, 22.949], [4.77, 7.221, 22.955], [10.018, 6.073, 23.381], [10.019, 4.634, 21.853], [6.474, 4.331, 19.773], [1.269, 7.22, 22.96], [4.389, 7.547, 14.793], [6.52, 8.517, 23.329], [1.256, 6.822, 17.746], [4.768, 8.473, 21.373], [6.515, 0.828, 23.378], [1.238, 8.291, 19.174], [2.241, 3.795, 14.004], [1.918, 9.19, 13.243], [4.952, 4.712, 14.369], [1.394, 5.123, 14.908], [5.067, 9.609, 15.114], [10.161, 8.612, 14.22], [1.106, 3.467, 12.076], [4.446, 3.59, 12.647], [3.015, 7.144, 19.552], [6.434, 0.601, 15.847], [1.206, 10.162, 15.103], [8.497, 6.376, 14.48], [10.347, 4.644, 13.558], [4.7, 6.008, 15.61], [2.876, 5.473, 16.085], [8.245, 1.777, 17.537], [8.139, 8.661, 13.138], [10.173, 5.037, 15.915], [6.606, 6.058, 16.137], [8.206, 1.582, 15.216], [1.341, 1.561, 17.687], [5.954, 8.922, 12.75]]}, "notes_on_the_results": {"known_limit": "Where our DFT code holds a lanthanide's 4f shell in the core, it uses pslibrary's PAW files with an added f projector. That projector was set by agreement with VASP, so a repeat in VASP isn't wholly independent. "}, "run_times": ["melt and quench of 2 cells with the learned potential PET-MAD, 64 runs (166 atoms): 2,088 to 6,981 s each on 4 vCPUs (AMD EPYC, Intel Xeon).", "r²SCAN relaxation in our DFT code, 127 runs (166 atoms): 126 to 1,321 s each on 16 vCPUs (AMD EPYC, Intel Xeon).", "HSE06 single point in our DFT code, 4 runs (166 atoms): 553 to 970 s each on 16 vCPUs (AMD EPYC, Intel Xeon)."]}